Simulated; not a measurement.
{"formula": "LaMgGeF", "space_group": "P4/nmm", "property": "Bader charges", "method": {"name": "r²SCAN, with Bader's analysis of the density", "program": "our DFT code", "known_error": "In our tests on over 100 crystals, our DFT code's and VASP's mean charges of an element differed by 0.01 e in the median, and by about 0.3 e at most, in perchlorates, where our DFT code's match a calculation with all the electrons."}, "notes": ["A Bader charge is not an oxidation state: in a salt it's usually smaller, and in an alloy it also counts how the atoms share the space.", "Our own script averages the atoms' charges, and gives any maximum of the density on a bond between two like atoms of a non-metal or metalloid to those atoms."], "caution": "The crystal's structure or ground state is in some doubt; see the notes after the results.", "structure": {"origin_choice": 2, "cell": {"a": 4.201, "c": 9.117}, "sites": [["La", "2c", 0.25, 0.25, 0.3327], ["Mg", "2a", 0.75, 0.25, 0], ["Ge", "2c", 0.25, 0.25, 0.8087], ["F", "2b", 0.75, 0.25, 0.5]], "relaxed_in": "r²SCAN", "starting_structure": "a calculated one from the Alexandria database"}, "values": {"mean_charges_e": {"La": 1.87, "Mg": 1.51, "Ge": -2.52, "F": -0.85}, "mean_basin_volumes_Å3": {"La": 21.4, "Mg": 6.7, "Ge": 39.2, "F": 13.2}}, "ground_state": {"method": "r²SCAN", "program": "our DFT code", "energy_above_hull_meV_per_atom": 4, "magnetic_order": "none"}, "notes_on_the_results": {"notes": ["The remaining notes are on the crystal's structure and ground state.", "In r²SCAN, a gap as narrow as this crystal's is often half the real one, or less."]}, "run_times": {"this_property": ["Our DFT code, r²SCAN single point with Bader charges (8 atoms, 256 k-points): 12 s on 4 vCPUs (AMD EPYC)."]}}